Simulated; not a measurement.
{"formula": "BaSrMgAs2", "space_group": "Cmc2_1", "property": "Seebeck coefficient against doping and temperature", "of": {"carriers": "electrons"}, "method": {"name": "Boltzmann equation at a constant relaxation time, on HSE06's bands with spin–orbit coupling, as our own script fitted them to its levels and r²SCAN's", "program": "The DFT code and BoltzTraP2 26.3.1", "known_error": "In our only tests with gaps over 1 eV in r²SCAN, on three oxides and TiCoSb, whose gaps reach 2.2 eV, it fell short of all 14 measured coefficients, typically by a third. Our checks add no k-points between the lines that a note describes, so a value can occasionally be off by several times what they show, above all where many bands cross near an edge, as in a supercell."}, "notes": ["Each mass is that of one parabolic band with as many electrons and the same conductivity or Seebeck coefficient.", "The values without an axis are for grains of all orientations side by side.", "While one sign of carrier conducts, the coefficient depends on how the relaxation time changes with energy, and not on its length. The second set of values has scattering in proportion to the density of states, which in doped crystals missed measurements by more, nearly always falling short, and sometimes had the wrong sign.", "Doping only moves the Fermi level in the static crystal's bands, which is crude at 10²¹ per cm³. Phonon drag and polarons are left out, and whether the crystal can be so doped or so heated isn't calculated.", "The remaining notes are on the crystal's structure and ground state.", "The gap in r²SCAN+rVV10 is typically 20 to 30% too narrow, by our tests."], "caution": "Some of these results are doubtful; see the notes after them.", "structure": {"cell": {"a": 4.53, "b": 17.522, "c": 7.593}, "sites": [["Ba", "4a", 0, 0.2026, 0], ["Sr", "4a", 0, 0.0322, 0.3169], ["Mg", "4a", 0, 0.4079, 0.1643], ["As", "4a", 0, 0.1644, 0.5801], ["As", "4a", 0, 0.4435, 0.522]], "relaxed_in": "r²SCAN+rVV10", "starting_structure": "a calculated one, made by putting other elements into a structure from the Materials Project or the Crystallography Open Database and relaxing it with the learned potential PET-OMat"}, "values": {"net_doping_per_cm3": [1e+18, 1e+19, 1e+20, 1e+21], "seebeck_coefficient_microvolt_per_K": {"300 K": [-389, -201, -63, null], "600 K": [-483, -288, -120, null], "900 K": [-544, -348, -170, -82]}, "seebeck_coefficient_with_scattering_by_density_of_states_microvolt_per_K": {"300 K": [-340, -156, -34, null], "600 K": [-428, -234, -69, null], "900 K": [-478, -282, -102, 16]}, "seebeck_coefficient_by_axis_microvolt_per_K": {"a": {"300 K": [-390, -201, -64, null], "600 K": [-484, -290, -121, null], "900 K": [-544, -348, -170, -72]}, "b": {"300 K": [-388, -199, -58, null], "600 K": [-476, -280, -106, null], "900 K": [-528, -332, -150, -72]}, "c": {"300 K": [-388, -200, -64, null], "600 K": [-484, -290, -124, null], "900 K": [-553, -358, -185, -113]}}, "conductivity_over_relaxation_time_1e18_per_ohm_m_s": {"300 K": [0.079, 0.78, 7.1, null], "600 K": [0.074, 0.73, 6.8, null], "900 K": [0.068, 0.67, 6.2, 40]}, "conductivity_over_relaxation_time_by_axis_1e18_per_ohm_m_s": {"a": {"300 K": [0.16, 1.6, 15, null], "600 K": [0.15, 1.5, 14, null], "900 K": [0.14, 1.4, 13, 81]}, "b": {"300 K": [0.033, 0.32, 2.8, null], "600 K": [0.03, 0.29, 2.6, null], "900 K": [0.026, 0.26, 2.2, 10]}, "c": {"300 K": [0.042, 0.41, 3.7, null], "600 K": [0.039, 0.38, 3.6, null], "900 K": [0.036, 0.36, 3.4, 30]}}, "undoped_seebeck_coefficient_microvolt_per_K": {"900 K": -331}, "undoped_seebeck_coefficient_with_scattering_by_density_of_states_microvolt_per_K": {"900 K": -643}, "undoped_seebeck_coefficient_by_axis_microvolt_per_K": {"a": {"900 K": -550}, "b": {"900 K": -192}, "c": {"900 K": 102}}, "undoped_conductivity_over_relaxation_time_1e18_per_ohm_m_s": {"900 K": 0.00069}, "undoped_conductivity_over_relaxation_time_by_axis_1e18_per_ohm_m_s": {"a": {"900 K": 0.0012}, "b": {"900 K": 0.00029}, "c": {"900 K": 0.00053}}, "undoped_carriers_of_each_sign_per_cm3": {"900 K": 6900000000000000.0}, "fermi_level_above_the_conduction_band_bottom_eV": {"300 K": [-0.05, 0.02, 0.16, null], "600 K": [-0.16, -0.03, 0.14, null], "900 K": [-0.29, -0.11, 0.11, 0.48]}, "conductivity_mass_in_electron_masses": {"300 K": [0.35, 0.36, 0.4, null], "600 K": [0.38, 0.38, 0.42, null], "900 K": [0.41, 0.42, 0.45, 0.7]}, "seebeck_mass_in_electron_masses": {"300 K": [0.44, 0.45, 0.47, null], "600 K": [0.46, 0.46, 0.48, null], "900 K": [0.49, 0.5, 0.53, 0.96]}, "highest_power_factor_over_relaxation_time_1e10_W_per_m_K2_s": {"300 K": 3.9, "600 K": 14, "900 K": 27}, "doping_at_that_power_factor_per_cm3": {"300 K": 9e+20, "600 K": 1e+21, "900 K": 1e+21}, "seebeck_coefficient_at_that_power_factor_microvolt_per_K": {"300 K": -32, "600 K": -58, "900 K": -82}, "with_a_coefficient_of_at_least_100_microvolt_per_K": {"highest_power_factor_over_relaxation_time_1e10_W_per_m_K2_s": {"300 K": 3.6, "600 K": 9.7, "900 K": 22}, "doping_at_that_power_factor_per_cm3": {"300 K": 3e+19, "600 K": 8e+19, "900 K": 4e+20}, "seebeck_coefficient_at_that_power_factor_microvolt_per_K": {"300 K": -129, "600 K": -134, "900 K": -101}}, "gap_of_these_bands_eV": 1.44}, "ground_state": {"method": "r²SCAN+rVV10", "program": "dft", "energy_above_hull_meV_per_atom": 0, "magnetic_order": "none"}, "notes_on_the_results": {"notes": ["The bands are r²SCAN's, corrected by a fit to HSE06's own levels at 42 k-points. Near the edges the fit misses a point that is left out of it by about 3 meV, on average.", "The bands have a gap of 1.44 eV, against a gap of 1.22 eV in r²SCAN with spin–orbit coupling.", "Within 0.3 eV of their bottom, the conduction bands have minima at the zone-boundary point k = (0, 1, 0) (one valley). Here k is in the reciprocal axes of the conventional cell. Valleys with a barrier of under 15 meV between them count as one. Where two bands cross, the interpolation can make the crossing look like a valley.", "The sums count the calculated bands' states within 1.2 eV of the band edges, with BoltzTraP2's limit on the Fermi function's argument (fd._FD_XMAX) set to 60. For the second set, our script finds the mean squared velocity at each energy in bins of 0.005 meV, on up to eight randomly shifted k-meshes.", "BoltzTraP2 interpolated the bands from 309 k-points that symmetry leaves distinct, and misses further points near the edges by about 1 meV. The crystal's lattice planes lie up to 8.8 Å apart, so each k-point near a band edge was put on a line of 16 across the zone, at right angles to those planes. As a check, the sums were repeated with lines of half as many, and with a Fourier series that is smoother from one line to the next, each time with other random shifts. That changes the given tables of Seebeck coefficients and conductivities by 2% or less, with a coefficient's size taken as at least 86 μV/K and at most 500.", "The undoped values hang on the gap, and the coefficient above all on the assumption that electrons and holes have the same relaxation time. At 900 K they hold only for a perfect crystal, since a real one's defects can outnumber so few carriers. At 300 and 600 K so few carriers cross the gap that they aren't given.", "A null Seebeck coefficient at one doping is where the Fermi level would lie over 0.5 eV beyond the gap, which wasn't calculated.", "The highest power factor is sought among the dopings of 10¹⁷ to 10²¹ per cm³ that give the coefficient the carriers' own sign, and leave the Fermi level within 0.5 eV of the gap. At 300, 600 and 900 K it is still rising at one of those limits. At 300, 600 and 900 K its coefficient is under 100 μV/K in size, so the carriers' own conduction of heat would leave a poor thermoelectric."]}, "run_times": {"this_property": ["r²SCAN single point, 2 runs (10 atoms): 10 s (36 k-points) and 22 s (160 k-points) on 4 vCPUs (AMD EPYC).", "r²SCAN single point with band energies, 3 runs (10 atoms, 36 k-points): from 11 s (bands at 11 k-points) to 32 s (bands at 62 k-points) on 4 vCPUs (AMD EPYC), summing to 59 s.", "r²SCAN+SOC single point with band energies, 5 runs (10 atoms, 36 k-points): from 16 s (bands at 12 k-points) to 48 s (bands at 88 k-points) on 16 vCPUs (AMD EPYC), summing to 2.6 min.", "Gaussian-process model of a hybrid's correction to the bands, 3 runs: 2 s each on 4 vCPUs (AMD EPYC), summing to 6 s.", "HSE06+SOC single point with band energies, 4 runs (10 atoms, 36 k-points, light settings): from 96 s (bands at 6 k-points) to 2.0 min (bands at 9 k-points) on 32 vCPUs (AMD EPYC), summing to 7.1 min.", "r²SCAN+SOC single point with band energies, 2 runs (10 atoms, 36 k-points): 85 s (bands at 66 k-points) and 85 s (bands at 65 k-points) on 16 vCPUs (Intel Xeon).", "BoltzTraP2, band interpolation and Boltzmann transport, 3 runs (10 atoms, 18 bands): from 13 s (226 irreducible k-points) to 15 s (309 irreducible k-points) on 4 vCPUs (AMD EPYC), summing to 43 s.", "BoltzTraP2, band interpolation and search for valleys (10 atoms, 18 bands, 184 irreducible k-points): 3 s on 4 vCPUs (AMD EPYC).", "Together these used 5.4 vCPU-hours."]}}